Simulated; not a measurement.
{"formula": "Ba2FeSnO6", "space_group": "Fm-3m", "property": "magnetocrystalline anisotropy and orbital moments", "method": {"name": "r²SCAN with spin–orbit coupling, by second variation with a local stand-in for r²SCAN's exchange–correlation kernel in the spins' response", "program": "dft", "known_error": "On 20 ferromagnetic metals in our tests, given their measured structures and orders, it had the measured easy direction for 15 and the anisotropy constant within a factor of two for 10, but another order can reverse its sign."}, "notes": ["The finest k-mesh has 343 points, with 83 empty bands and a smearing of 0.1 eV.", "By its cubic symmetry the crystal has no anisotropy of second order.", "The remaining notes are on the crystal's structure and ground state.", "r²SCAN+U can choose the wrong magnetic order, or give one to a crystal that really has none."], "caution": "The crystal's structure or ground state is in some doubt; see the notes after the results.", "structure": {"cell": {"a": 8.105}, "sites": [["Ba", "8c", 0.25, 0.25, 0.25], ["Fe", "4a", 0, 0, 0], ["Sn", "4b", 0.5, 0.5, 0.5], ["O", "24e", 0.2445, 0, 0]], "relaxed_in": "r²SCAN+U (U = 2.5 eV on Fe)", "starting_structure": "a calculated one from the Alexandria database"}, "values": {"anisotropy_constant_MJ_per_m3": null}, "ground_state": {"method": "r²SCAN+U", "program": "dft", "energy_above_hull_meV_per_atom": 57, "magnetic_order": "ferromagnetic"}, "notes_on_the_results": {"notes": ["None of the figures below is given as a value, since it is an oxide or a halide that comes out as a metal, which is often false and then spoils the anisotropy.", "Spin–orbit coupling is added to the collinear state by second variation. In r²SCAN the spin moments within atomic spheres are Fe 3.38, O 0.04 μB. This calculation leaves out the U, so its moments and gap differ from the ground state's. The net spin moment gives μ₀M = 0.35 T.", "Orbital moments within atomic spheres, in second variation, with the spins along a, and positive where parallel to the atom's spin: Fe 0.011 μB.", "The remaining notes are on the crystal's structure and ground state.", "The Fe ions lie on a symmetry axis and, by a rough count from the net moment, may have their d level partly filled. Uniform strains that split it led to no clearly lower state, but no run started from a Jahn–Teller distortion that alternates from ion to ion. So r²SCAN+U could have missed a gap that needs such a distortion, or an order of the orbitals or charges.", "The crystal comes out as a metal with its U, which suits insulators: a U favours moments, and an order of charges or orbitals that would open a gap can be missed."]}, "run_times": {"this_property": ["r²SCAN single point with force-theorem magnetic anisotropy (10 atoms, 7×7×7 k-mesh, spin-polarised): 26 s on 4 vCPUs (AMD EPYC)."]}}